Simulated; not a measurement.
{"formula": "MgF2", "space_group": "Pbcn", "property": "point defect", "of": {"defect": "S on F's site"}, "method": {"name": "r²SCAN supercell at one k-point, searched from several starting structures in PBEsol, corrected for its size, and set against HSE06's band edges", "program": "VASP 6.6.1, with our DFT code for the band edges and the permittivity, and pydefect 0.10.1 for the correction", "known_error": "Twenty-four acceptors' levels were 0.26 eV from measured ones on average, and mostly too deep; formation energies were 0.5 eV off for Schottky and Frenkel pairs, nearly all in halides, and a like calculation of neutral oxygen vacancies was 0.8 eV off."}, "notes": ["Charges from +3 to −1 were calculated, in a supercell of 96 atoms whose images lie 10.7 Å apart. There, at one mean-value k-point, away from Γ, VASP relaxed 13 defect structures with PBEsol, and then, with r²SCAN, the best at each charge that the defect held. A relaxation stops, often at its first step in the second functional, once it is predicted to gain under 4 meV more in the first or 8 meV in the second, and that gain is counted. One that runs out of steps may have up to 50 meV left. The size correction (after Kumagai and Oba) uses a static permittivity of 5.3 to 5.5 by axis.", "The remaining notes are on the crystal's structure and ground state.", "The gap of a halide in r²SCAN is typically 25 to 35% too narrow, by our tests."], "structure": {"cell": {"a": 4.582, "b": 5.554, "c": 5.045}, "sites": [["Mg", "4c", 0, 0.1565, 0.25], ["F", "8d", 0.2297, 0.1151, 0.5822]], "relaxed_in": "r²SCAN", "starting_structure": "a calculated one from the Materials Cloud three-dimensional crystals database, as copied in the data set Massive Atomic Diversity"}, "values": {"host_band_gap_eV": 9.66, "stable_charges": [3, 1, 0, -1], "further_charges_may_be_stable": true, "transition_levels": [{"charges": "+3/+1", "above_valence_band_eV": 2.4, "below_conduction_band_eV": 7.26}, {"charges": "+1/0", "above_valence_band_eV": 3.64, "below_conduction_band_eV": 6.02}, {"charges": "0/-1", "above_valence_band_eV": 5.74, "below_conduction_band_eV": 3.92}], "formation_energy_with_fermi_level_at_valence_band_top_eV": {"+3": -5.31, "+2": -2.73, "+1": -0.51, "0": 3.13, "-1": 8.87}, "formation_energy_with_fermi_level_in_mid_gap_eV": 3.13, "growth_for_these_energies": {"favours_the_defect": "most", "chemical_potentials_from_elements_at_0_K_eV": {"S": 0.0, "F": -4.07}, "in_equilibrium_with": ["elemental S", "solid MgS from the Materials Project"]}, "unpaired_electrons": {"+3": 0, "+1": 0, "0": 1, "-1": 0}, "capture_of_a_carrier": {"charge_before": -1, "captures": "hole", "zero_phonon_line_eV": 5.74, "relaxation_energy_eV": 1.96, "mean_phonon_energy_meV": 49, "huang_rhys_factor": 40.2, "classical_barrier_to_nonradiative_capture_eV": 1.83, "emission_peak_if_radiative_eV": 3.79, "emission_width_at_300_K_eV": 0.85}}, "ground_state": {"method": "r²SCAN", "program": "our DFT code", "energy_above_hull_meV_per_atom": 7, "magnetic_order": "none"}, "notes_on_the_results": {"notes": ["Aligned by the mean electrostatic potential, HSE06's valence-band top lies 1.11 eV below r²SCAN's, and its conduction-band bottom 0.31 eV above r²SCAN's, whose gap is 8.25 eV with the supercell's settings. Unless it is said below, a deep level stays put while those edges move, so its depth changes by that edge's shift.", "The level (+3/+1) takes more than one electron at once (negative U), and there the charge +2 lies 0.19 eV higher.", "At a charge of −1, it has 4 Mg at 2.26 to 2.60 Å, where F had 3 Mg at 1.96 to 2.02 Å, and lies 0.6 Å off the site. At a charge of 0, with one unpaired electron and 83% of the atoms' spin on one S, it has 3 Mg at 2.29 to 2.34 Å and 1 F at 2.72 Å, where F had 3 Mg at 1.96 to 2.02 Å and 1 F at 2.91 Å. At a charge of +1, it has 1 F at 1.76 Å, where F had 3 Mg at 1.96 to 2.02 Å (of which 3 Mg are now 2.33 to 2.46 Å away), and lies 0.5 Å off the site. At a charge of +3, it has 3 F at 1.60 to 1.88 Å, where F had 3 Mg at 1.96 to 2.02 Å (of which 3 Mg are now 2.63 to 3.42 Å away), and lies 1.1 Å off the site, and 2 Mg atoms have moved 1.2 to 1.3 Å away from the defect's site.", "At a charge of −1 the defect can capture a hole from the valence-band top, which frees 5.74 eV. The atoms then move, by 4.0 amu^½ Å in mass-weighted distance, and give 1.96 eV to phonons, so the emission peaks at 3.79 eV. Of that relaxation, 0.64 eV is the correction for the cell's size, mostly for the ions' polarisation beyond it. The motion and its forces are only those within the cell. By the forces that set off that motion, the phonons' mean energy is 49 meV, and so the Huang–Rhys factor is 40. That makes the band 0.73 eV wide at half its height in the cold, and 0.85 eV at 300 K. The two states' parabolas cross 1.8 eV up, which is the classical barrier to capture without light. Any error in HSE06's gap passes into these energies. Stiff modes rule the phonons' mean energy, so the Huang–Rhys factor is a lower bound. The hole is taken from its band's edge, though by this method it first traps itself in this crystal, by 1.80 eV, which would lower the zero-phonon line by as much. In our tests in GaN, this method's emission peaks were 0.15 to 0.9 eV too low.", "F₂ is taken as no richer than at 1000 K and 1 bar, and all else is at 0 K. With the Fermi level less than 1.77 eV above the valence-band top, or less than 0.79 eV below the conduction-band bottom, its energy is below zero, so it would form until it had pushed the Fermi level back.", "The size correction reaches 3.3 eV, so the energy at a charge of +3 and +2 is less sure. No charge more positive than +3 was calculated, though it may reach one, so a level may be missing, and the formation energy too high. Only the nearest neighbours are listed, so longer bonds may be left out. HSE06 often makes so wide a gap too narrow, by a few tenths of an eV or, in the widest, by over 2 eV, so levels may lie further from one edge or both than is given, and one just inside the true gap may be missed. The edges' error also passes into the formation energies of charged states, and of those with a shallow or localised carrier.", "The remaining notes are on the crystal's structure and ground state.", "The crystal lies 7 meV per atom above another structure of this formula, one from the Materials Project in space group P4_2/mnm."]}, "run_times": {"this_property": ["Our DFT code, r²SCAN single point (12 atoms, 72 k-points): 3 s on 4 vCPUs (AMD EPYC 9R05).", "Our DFT code, HSE06 single point with band energies (12 atoms, 54 k-points, bands at 1 k-point): 17 s on 16 vCPUs (AMD EPYC).", "Our DFT code, r²SCAN single point with band energies (12 atoms, 192 k-points, bands at 4 k-points): 9 s on 4 vCPUs (AMD EPYC).", "Our DFT code, r²SCAN DFPT Γ-point phonons, permittivity and Born charges with their ground state (12 atoms, 72 k-points, further k-points of its own for the field's response): 13 s on 16 vCPUs (AMD EPYC).", "pydefect, finite-size charge corrections, 15 runs: 2 to 3 s each on 4 vCPUs (AMD EPYC), summing to 40 s.", "Its runs, timed or not, include those on the perfect crystal, and any on an element, but not those behind its hull of competing phases."]}}